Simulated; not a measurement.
{"formula": "Ba8RhAg2", "space_group": "C2/m", "property": "plasma frequency and Fermi velocity", "method": {"name": "r²SCAN+rVV10", "program": "The DFT code and BoltzTraP2 26.3.1", "known_error": "In our tests on 28 metals, its plasma frequencies missed the measured ones by 13% in the median and were mostly too high, most of all in the magnets Fe and FeSn, at 1.7 and 2.6 times the measured."}, "notes": ["BoltzTraP2 interpolated the bands from 860 irreducible k-points. The sums over the Fermi surface are at 300 K, without spin–orbit coupling. The plasma frequency is Drude's, unscreened. All electrons are taken to have one mean free path λ, which isn't calculated. Correlations that make electrons heavier are left out.", "These are the figures of the magnetic order that is given, and can change much with that order.", "The remaining notes are on the crystal's structure and ground state.", "r²SCAN+rVV10 can give a metal moments that are too large, or that the real one lacks, and can choose the wrong order."], "caution": "The crystal's structure or ground state is in some doubt; see the notes after the results.", "structure": {"cell": {"a": 15.204, "b": 8.357, "c": 8.573, "beta": 91.09}, "sites": [["Ba", "4i", 0.1953, 0, 0.8979], ["Ba", "4i", 0.2951, 0, 0.4079], ["Ba", "8j", 0.0381, 0.2469, 0.2402], ["Rh", "2a", 0, 0, 0], ["Ag", "4i", 0.0919, 0, 0.545]], "relaxed_in": "r²SCAN+rVV10", "starting_structure": "a calculated one from the Alexandria database"}, "values": {"plasma_frequency_eV": 1.35, "rms_fermi_velocity_1e5_m_per_s": 2.31, "resistivity_times_mean_free_path_1e-16_ohm_m2": 67.4, "lowest_plasma_frequency_eV": 1.27, "highest_plasma_frequency_eV": 1.39, "resistivity_times_mean_free_path_along_best_axis_1e-16_ohm_m2": 62.5, "resistivity_times_mean_free_path_along_worst_axis_1e-16_ohm_m2": 75.0, "spin_polarisation_of_current_percent": 10}, "ground_state": {"method": "r²SCAN+rVV10", "program": "dft", "energy_above_hull_meV_per_atom": 43, "magnetic_order": "ferromagnetic", "kind_of_order_is_decided_in_this_method": false}, "notes_on_the_results": {"notes": ["The plasma frequency is 1.39 eV at 15° from a, 1.38 along b and 1.27 at 15° from the normal to the ab plane, with a root mean square of 1.35.", "The resistivity times λ is 62.5 × 10⁻¹⁶ Ω m² at 16° from a, 65.8 along b and 75.0 at 16° from the normal to the ab plane, with a harmonic mean of 67.4.", "The mean plasma frequency is 1.00 eV for the majority spin and 0.90 eV for the minority spin, which add in squares. In these sums the two spins have 0.36 and 0.29 states per eV and atom, with root-mean-square velocities of 2.30 and 2.33 × 10⁵ m/s. With one relaxation time, the current's spin polarisation is 10%, in favour of the majority spin.", "The remaining notes are on the crystal's structure and ground state.", "The magnetic order is undecided, since no order with opposed spins was tried."]}, "run_times": {"this_property": ["r²SCAN+rVV10 single point with band energies, 7 runs (11 atoms, 180 k-points, spin-polarised): from 82 s (bands at 46 k-points) to 3.0 min (bands at 860 k-points) on 16 vCPUs (AMD EPYC), summing to 14 min.", "BoltzTraP2, band interpolation and Boltzmann transport, 4 runs (11 atoms): from 3 s (15 bands, 46 irreducible k-points) to 5 s (16 bands, 860 irreducible k-points) on 4 vCPUs (Intel Xeon), summing to 15 s.", "Together these used 3.6 vCPU-hours."]}}